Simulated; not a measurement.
{"formula": "Pd8In2Se", "space_group": "P4/mmm", "property": "surface energy and work function", "of": {"face": "(1 0 0)", "terminations": ["Pd5Se, with Pd3In2 at 2.02 Å beneath it as cut", "Pd3In2, with Pd5Se at 2.02 Å beneath it as cut"]}, "method": {"name": "r²SCAN on a slab", "program": "dft", "known_error": "In our r²SCAN tests, work functions were 0.2 eV too low on average and up to 0.7 (37 faces of 16 crystals), and five elements' mean surface energies within 21% of measurement; compounds' are untested."}, "notes": ["The surface stress is rough: in our test on one face of a metal, it went from 0.8 to 1.9 N/m with the mesh and the thickness.", "The cut breaks 22.5 Pd–Pd (2.82 to 2.85 Å), 18.0 Pd–In (2.80 to 2.85 Å) and 4.5 Pd–Se (2.55 Å) bonds per nm², for the two new faces together.", "The slab's two sides differ, so its energy and stress are their means, and any pair of numbers is in the order of the terminations.", "The slab is bare and stoichiometric. A learned potential (PET-OMat) chose its cut and starting positions, from which r²SCAN relaxed it, with its middle held. A reconstruction may have been missed, and no other thickness was tried."], "values": {"mean_surface_energy_J_per_m2": 1.3, "work_function_eV": [4.8, 4.28], "mean_tensile_surface_stress_averaged_over_directions_N_per_m": 1.2, "outer_atoms_move_out_from_slab_middle_A": [{"Pd": -0.1, "Se": 0.09}, {"Pd": -0.04, "In": -0.03}]}, "structure": {"cell": {"a": 4.031, "c": 11.032}, "sites": [["Pd", "2e", 0, 0.5, 0.5], ["Pd", "2g", 0, 0, 0.3204], ["Pd", "4i", 0, 0.5, 0.1414], ["In", "2h", 0.5, 0.5, 0.3232], ["Se", "1a", 0, 0, 0]], "relaxed_in": "r²SCAN", "starting_structure": "a calculated one from the Materials Project", "slab": {"atoms": 33, "thickness_A": 12.1, "surface_cell": {"a": 4.03, "b": 11.03, "gamma": 90.0}}}, "ground_state": {"method": "r²SCAN", "program": "dft", "energy_above_hull_meV_per_atom": 0, "magnetic_order": "none"}, "run_times": {"this_property": ["The learned potential PET-OMat, first guess at the structure, which DFT may not use (11 atoms): 11 s on 4 vCPUs (AMD EPYC).", "The learned potential PET-OMat, screening and relaxations of candidate slabs, 3 runs (at most 112 atoms): from 28 s (1 face) to 5.3 min (13 faces) on 16 vCPUs (AMD EPYC), summing to 7.4 min.", "r²SCAN relaxation in a fixed cell, 4 runs (cell with vacuum, 4 steps): from 16 s (22 atoms, 49 k-points) to 1.9 min (66 atoms, 20 k-points) on 16 vCPUs (AMD EPYC), summing to 4.1 min.", "r²SCAN single point, 8 runs: from 17 s (11 atoms, 1,190 k-points) to 83 s (66 atoms, 35 k-points, cell with vacuum) on 16 vCPUs (AMD EPYC), summing to 6.0 min.", "Together these used 4.7 vCPU-hours.", "These runs were for 4 cuts of its faces together."]}}